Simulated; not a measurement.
{"material": "amorphous Sb₁₃Ge₅Te₇₆S₆", "nominal_atomic_percent": {"Ge": 5.0, "S": 6.0, "Sb": 13.0, "Te": 76.0}, "how_its_cells_were_made": "A learned potential (a NEP) cooled 6 melts of about 100 atoms (starting temperature 1200 K) at 0.7 K/ps, under 0.3 GPa, and another, PET-MAD, annealed them. VASP, in r²SCAN+rVV10 without spin, then relaxed each glass's atoms and volume at 0 K. The melts were cooled under a load, which was chosen to bring six trial glasses near their measured densities. So fast a quench leaves more disorder than a real glass has, and the composition may really crystallise or unmix.", "cell": "Number 5 of 6. One cell's values scatter about the glass's.", "atoms_in_the_cell": {"Ge": 5, "S": 6, "Sb": 12, "Te": 74}, "structure": {"method": "A learned potential's quench, last relaxed in r²SCAN+rVV10 by our DFT code.", "cubic_cell_side_angstrom": 15.069, "positions_angstrom": {"Ge": [[4.2, 6.17, 11.43], [14.71, 8.81, 3.72], [5.8, 12.32, 4.23], [12.23, 8.65, 14.97], [4.4, 13.48, 1.24]], "S": [[5.96, 12.04, 2.01], [1.2, 10.04, 4.77], [11.73, 7.14, 1.68], [4.87, 14.23, 4.85], [4.42, 10.74, 5.02], [12.75, 9.62, 4.39]], "Sb": [[1.68, 6.65, 0.39], [4.31, 5.13, 7.45], [10.08, 9.45, 9.85], [11.81, 7.45, 5.59], [2.95, 10.26, 3.04], [10.28, 1.85, 5.04], [9.37, 6.51, 1.1], [6.26, 2.53, 13.8], [8.88, 2.51, 1.58], [12.57, 4.51, 1.79], [2.78, 13.26, 5.86], [14.28, 0.43, 6.58]], "Te": [[10.26, 5.4, 7.52], [8.18, 12.83, 11.44], [0.78, 14.12, 10.27], [10.69, 4.1, 14.75], [5.06, 0.98, 1.56], [10.99, 0.51, 2.61], [8.27, 12.0, 4.87], [8.14, 4.06, 12.2], [1.61, 3.44, 12.19], [6.54, 4.25, 0.98], [12.98, 1.22, 13.95], [1.97, 11.72, 13.72], [5.45, 1.76, 7.08], [2.41, 1.67, 1.72], [4.75, 8.19, 9.17], [11.04, 14.8, 6.86], [8.11, 12.9, 7.5], [13.23, 12.49, 0.75], [12.45, 7.96, 10.29], [4.08, 13.35, 8.45], [1.68, 4.27, 8.06], [1.03, 7.83, 12.91], [15.02, 9.04, 1.17], [6.92, 6.5, 11.99], [7.58, 9.84, 14.68], [13.43, 3.06, 5.54], [3.52, 4.72, 13.81], [10.15, 9.47, 6.91], [1.29, 5.75, 10.43], [14.57, 4.81, 14.83], [5.95, 11.34, 8.24], [0.06, 12.77, 7.97], [4.62, 12.64, 13.85], [0.09, 14.46, 13.85], [7.69, 8.26, 6.29], [10.46, 2.18, 11.03], [7.83, 3.54, 7.07], [8.61, 0.91, 9.36], [7.95, 0.74, 3.87], [8.53, 9.06, 2.49], [5.03, 7.84, 0.24], [5.95, 7.59, 3.0], [13.51, 1.63, 1.68], [6.31, 0.46, 10.85], [10.85, 12.1, 12.27], [11.91, 12.6, 5.41], [2.65, 11.71, 10.86], [8.26, 0.67, 14.53], [9.69, 8.24, 13.6], [1.66, 9.39, 9.71], [2.1, 12.91, 2.32], [7.11, 4.62, 4.53], [4.54, 2.3, 9.62], [6.86, 10.46, 11.79], [14.79, 6.31, 4.52], [13.64, 11.21, 13.41], [12.53, 0.29, 10.92], [7.43, 7.19, 8.93], [14.62, 1.67, 9.69], [11.41, 11.98, 9.39], [12.05, 3.37, 7.99], [1.97, 0.92, 5.97], [9.46, 12.17, 15.03], [3.86, 7.69, 6.44], [13.97, 10.5, 9.36], [3.94, 3.99, 4.85], [14.12, 13.79, 4.28], [13.17, 6.64, 13.03], [3.81, 8.55, 12.65], [14.13, 7.07, 7.1], [3.32, 6.45, 3.66], [11.15, 10.83, 1.73], [9.81, 4.84, 3.67], [2.27, 1.06, 14.06]]}}, "density": {"method": "The volume that VASP's r²SCAN+rVV10 gave after the learned potential's quench.", "known_error": "It was about 4% under the measured density in 32 chalcogenide glasses and films.", "g_per_cm3": 5.56}, "thermal_conductivity": {"method": "Calculated by the harmonic theory of Allen and Feldman, in r²SCAN+rVV10 without spin, by our plane-wave PAW DFT code. That relaxed the cell's atoms again at its volume, to 0.003 eV/Å, and found its force constants by perturbation theory, at 300 eV and Γ. They were interpolated to 4×4×4 wavevectors. The long-ranged forces of the Born charges are left out in this cell, where the filled and empty levels at that k-point, which may be a defect's, lie within 0.5 eV, and the levels there are smeared by 0.05 eV. A mode's diffusivity sums its couplings to the others by the heat flux, and we gave that sum's delta function a Gaussian's standard deviation of 0.28 meV, which is four spacings of the lower half of the modes. The modes have Bose–Einstein statistics, and the structure is frozen at every temperature. Anharmonicity, the long free paths of sound waves, any electrons' heat and a film's interfaces are left out.", "known_error": "It usually reads low, and it failed its check on changes. For about 35 chalcogenide glasses and films at room temperature, it gave a median of about 0.75 of the measured value, and 0.6 to 1.15 for eight in ten. Most bulk selenides read about 0.7, as did Ge₂Sb₂Te₅, the best-measured film, while one laboratory's films and two Te-rich glasses mostly read high. It followed the changes among bulk Ge–Ga–Se glasses, but among like tellurides it did worse than assuming none. Other temperatures are unchecked, and many such glasses soften or crystallise below 600 K.", "cautions": ["Some of these results are doubtful; see the notes after them."], "at_300_k_w_per_m_k": 0.143, "along_x_y_and_z_at_300_k_w_per_m_k": [0.166, 0.124, 0.138], "by_temperature_w_per_m_k": {"100 K": 0.135, "150 K": 0.14, "200 K": 0.141, "250 K": 0.142, "300 K": 0.143, "400 K": 0.143, "500 K": 0.143, "600 K": 0.143}, "notes_on_the_results": {"cautions": ["In this cell, some interpolated modes away from Γ are imaginary, and are left out."]}}, "run_times": ["r²SCAN+rVV10 relaxation, perturbation theory and Allen–Feldman sums in our DFT code (97 atoms): 2,882 s on 16 vCPUs (AMD EPYC)."]}